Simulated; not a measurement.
{"formula": "Li6Ge2O7", "space_group": "P2_1/c", "property": "spin–orbit splittings at the band edges", "method": {"name": "r²SCAN with spin–orbit coupling", "program": "dft", "known_error": "In our tests on 11 semiconductors with no atom heavier than tellurium, r²SCAN's split-off energies were typically 5% under the measured ones (in Carrier and Wei, arXiv:cond-mat/0403409), while its gaps are usually too narrow, and its spin splittings have had only one test against measurement (Sakano et al., arXiv:1205.3005)."}, "notes": ["The bands, and so the gap, were made self-consistent with spin–orbit coupling, with no atom moved.", "The crystal has an inversion, which with time reversal keeps every level twofold, so no band's spins are split.", "The remaining notes are on the crystal's structure and ground state.", "The gap in r²SCAN is typically 20 to 30% too narrow, by our tests."], "structure": {"cell": {"a": 8.054, "b": 5.271, "c": 15.931, "beta": 117.36}, "sites": [["Li", "4e", 0.0079, 0.1936, 0.4568], ["Li", "4e", 0.1267, 0.6677, 0.257], ["Li", "4e", 0.1764, 0.0138, 0.3788], ["Li", "4e", 0.2604, 0.6471, 0.4844], ["Li", "4e", 0.3451, 0.1292, 0.8842], ["Li", "4e", 0.3987, 0.7121, 0.195], ["Ge", "4e", 0.1568, 0.1712, 0.1696], ["Ge", "4e", 0.44, 0.1488, 0.5871], ["O", "4e", 0.0198, 0.6773, 0.9288], ["O", "4e", 0.1291, 0.2285, 0.7675], ["O", "4e", 0.1609, 0.6564, 0.6605], ["O", "4e", 0.2671, 0.2219, 0.9825], ["O", "4e", 0.3362, 0.7311, 0.3802], ["O", "4e", 0.3826, 0.2115, 0.6845], ["O", "4e", 0.4431, 0.6802, 0.0894]], "relaxed_in": "r²SCAN", "starting_structure": "a calculated one from the Materials Project"}, "values": {"r²SCAN_gap_without_the_coupling_eV": 4.74, "r²SCAN_gap_with_the_coupling_eV": 4.74, "valence_top_at": "Γ", "conduction_bottom_at": "Γ", "valence_spin_splitting_meV": 0, "valence_spin_splitting_coefficient_α_eV_Å": 0, "conduction_spin_splitting_meV": 0, "conduction_spin_splitting_coefficient_α_eV_Å": 0}, "ground_state": {"method": "r²SCAN", "program": "dft", "energy_above_hull_meV_per_atom": 6, "magnetic_order": "none"}, "notes_on_the_results": {"notes": ["Without the coupling, neither edge is a threefold level that lies clear of the other bands, so no split-off energy is given."]}, "run_times": {"this_property": ["r²SCAN+SOC single point with band energies (60 atoms, 18 k-points, with a search for the band edges over many further k-points): 43 s on 16 vCPUs (AMD EPYC)."]}}